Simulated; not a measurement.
{"formula": "Na2Cu4S3", "space_group": "C2/m", "property": "point defect", "of": {"defect": "Na on Cu's site", "site": ["Cu", "4i", 0.475, 0, 0.8676]}, "method": {"name": "r²SCAN supercell at one k-point, searched from several starting structures in PBEsol, corrected for its size, and set against HSE06's band edges", "program": "VASP 6.6.1, with our DFT code for the band edges and the permittivity, and pydefect 0.10.1 for the correction"}, "notes": ["An electron that might trap itself beside it wasn't sought. Only the nearest neighbours are listed, so longer bonds may be left out.", "The remaining notes are on the crystal's structure and ground state.", "r²SCAN puts Cu's and Ag's filled d levels too high, so such a compound's gap is typically 0.6 to 1.1 eV too narrow, and can close."], "structure": {"cell": {"a": 15.959, "b": 3.798, "c": 10.198, "beta": 107.92}, "sites": [["Na", "4i", 0.1688, 0, 0.3423], ["Na", "4i", 0.3122, 0, 0.1573], ["Cu", "4i", 0.0896, 0, 0.0079], ["Cu", "4i", 0.0863, 0, 0.5869], ["Cu", "4i", 0.475, 0, 0.8676], ["Cu", "4i", 0.4843, 0, 0.6178], ["S", "4i", 0.0282, 0, 0.7722], ["S", "4i", 0.3355, 0, 0.8859], ["S", "4i", 0.3509, 0, 0.4554]], "relaxed_in": "r²SCAN", "starting_structure": "a measured one from the Crystallography Open Database"}, "values": {"host_band_gap_eV": 0.78, "stable_charges": [0], "transition_levels": [], "formation_energy_with_fermi_level_at_valence_band_top_eV": {"0": 1.08, "-2": 3.04}, "formation_energy_with_fermi_level_in_mid_gap_eV": 1.08, "growth_for_these_energies": {"favours_the_defect": "most", "chemical_potentials_from_elements_at_0_K_eV": {"Na": -1.77, "Cu": 0.0}, "in_equilibrium_with": ["the phases into which the crystal would decompose, in its place", "elemental Cu", "solid NaCu₅S₃ from our own calculations", "solid Na₃Cu₄S₄ from the Materials Project"]}}, "ground_state": {"method": "r²SCAN", "program": "our DFT code", "energy_above_hull_meV_per_atom": 19, "magnetic_order": "none"}, "notes_on_the_results": {"notes": ["Charges from +2 to −2 were calculated, in a supercell of 54 atoms whose images lie 9.8 Å apart. There, at one mean-value k-point, away from Γ, VASP relaxed 18 defect structures with PBEsol, and then, with r²SCAN, the best at each charge that the defect held. A relaxation stops, often at its first step in the second functional, once it is predicted to gain under 4 meV more in the first or 8 meV in the second, and that gain is counted. One that runs out of steps may have up to 50 meV left. The size correction (after Kumagai and Oba) uses a static permittivity of 10.3 to 16.0 by axis, from our DFT code's perturbation theory with r²SCAN. That functional gives this crystal a direct gap of only 0.13 eV, so the permittivity is a rough one, from a coarse k-mesh that avoids the points of high symmetry. Of three sites it is on the one that is lowest at a charge of 0, by 0.06 and 0.09 eV in PBEsol. Its other charges were started only there, and on another site its levels may differ. Of the four sites that Cu has, only three were calculated.", "Aligned by the mean electrostatic potential, HSE06's valence-band top lies 0.61 eV below r²SCAN's, and its conduction-band bottom 0.03 eV above r²SCAN's, whose gap is 0.14 eV with the supercell's settings. Unless it is said below, a deep level stays put while those edges move, so its depth changes by that edge's shift.", "The defect is neutral at every Fermi level, with no level in the gap. No negative state was found to be stable in the gap (though the crossing (0/−2) lies only 0.21 eV inside the conduction band).", "At a charge of 0, it has 4 S at 2.55 to 3.05 Å and 6 Cu at 2.70 to 2.87 Å, where Cu had 3 S at 2.29 to 2.40 Å and 6 Cu at 2.57 to 2.72 Å.", "These energies put the crystal 19 meV per atom above its competing phases of other formulas, which is within the functional's error, so it is taken as level with them, which narrows the chemical potentials' range or fixes them."], "on_the_method": {"known_error": "This sort of defect wasn't checked systematically, but donors' levels deeper than 0.1 eV were 0.4 eV from measured ones on average, and anion vacancies' 0.6 eV; formation energies were 0.5 eV off for Schottky and Frenkel pairs, nearly all in halides, and a like calculation of neutral oxygen vacancies was 0.8 eV off."}}, "run_times": {"this_property": ["Our DFT code, r²SCAN single point (18 atoms, 36 k-points): 15 s on 4 vCPUs (AMD EPYC).", "Our DFT code, HSE06 single point, 2 runs (18 atoms, 60 k-points): 3.0 to 3.8 min each on 16 vCPUs (AMD EPYC).", "Our DFT code, HSE06 single point with band energies (18 atoms, 60 k-points, bands at 5 k-points): 6.9 min on 16 vCPUs (AMD EPYC).", "Our DFT code, r²SCAN single point with band energies (18 atoms, 60 k-points, bands at 4 k-points): 18 s on 4 vCPUs (AMD EPYC).", "Our DFT code, r²SCAN DFPT permittivity and Born charges with their ground state (18 atoms, 36 k-points): 5.8 min on 16 vCPUs (AMD EPYC).", "Our DFT code, r²SCAN DFPT Γ-point phonons with their ground state (18 atoms, 36 k-points): 30 min on 16 vCPUs (AMD EPYC).", "pydefect, finite-size charge corrections, 15 runs: 2 to 3 s each on 4 vCPUs, summing to 40 s.", "Its runs, timed or not, include those on the perfect crystal, and any on an element, but not those behind its hull of competing phases."]}}